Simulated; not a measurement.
{"formula": "MgCdTe2", "space_group": "R3m", "property": "point defect", "of": {"defect": "interstitial H"}, "method": {"name": "HSE06 supercell at one k-point, with the atoms held where r²SCAN+rVV10 left them after a search in PBEsol, and corrected for its size", "program": "VASP 6.6.1, with our DFT code for the band gap and the permittivities, and pydefect 0.10.1 for the correction", "known_error": "Hydrogen's levels were 0.09 eV from measured ones on average in eight semiconductors."}, "notes": ["Charges from +1 to −1 were calculated, in a supercell of 48 atoms whose images lie 12.1 Å apart. There, at one mean-value k-point, away from Γ, VASP relaxed twelve defect structures with PBEsol, and then, with r²SCAN+rVV10, the best at each charge that the defect held. A relaxation stops, often at its first step in the second functional, once it is predicted to gain under 4 meV more in the first or 8 meV in the second, and that gain is counted. One that runs out of steps may have up to 50 meV left. The size correction (after Kumagai and Oba) uses a static permittivity of 8.6 to 8.7 by axis.", "Only its likeliest places were calculated, so a lower one may have been missed. Only the nearest neighbours are listed, so longer bonds may be left out.", "The remaining notes are on the crystal's structure and ground state.", "The gap in r²SCAN+rVV10 is typically 20 to 30% too narrow, by our tests.", "With spin–orbit coupling a gap in r²SCAN+rVV10 is usually too narrow, so it needn't be nearer the real one than the gap without."], "values": {"host_band_gap_eV": 2.22, "stable_charges": [1, -1], "transition_levels": [{"charges": "+1/-1", "above_valence_band_eV": 1.17, "below_conduction_band_eV": 1.05}]}, "structure": {"cell": {"a": 4.585, "c": 22.399}, "sites": [["Mg", "3a", 0, 0, 0], ["Cd", "3a", 0, 0, 0.4986], ["Te", "3a", 0, 0, 0.3725], ["Te", "3a", 0, 0, 0.8755]], "relaxed_in": "r²SCAN+rVV10", "starting_structure": "a calculated one from the Alexandria database"}, "ground_state": {"method": "r²SCAN+rVV10", "program": "our DFT code", "energy_above_hull_meV_per_atom": 2, "magnetic_order": "none"}, "notes_on_the_results": {"notes": ["VASP then ran HSE06 on four of the defect's structures and on the perfect cell, with the atoms held. Those are the states that were stable in r²SCAN or might become so, and the hybrid hasn't tested any other charge. The valence-band top is the perfect cell's highest level, moved by r²SCAN's step from its k-point to the true top, and the gap of 2.2 eV is HSE06's by our DFT code. These values leave out spin–orbit coupling, which narrows the ground state's gap by 0.26 eV.", "As the Fermi level rises through the gap, the defect's charge goes from +1 to −1. (+1/−1) lies 1.17 eV above the valence-band top and 1.05 eV below the conduction-band bottom. It takes more than one electron at once (negative U), and there the charge 0 lies 0.64 eV higher.", "Counting from the valence-band top, the study from r²SCAN+rVV10's energies, in the same gap, has (+1/−1) at 1.07 eV.", "At a charge of +1, it has 1 Te at 1.69 Å. At a charge of −1, it has 3 Mg at 2.02 to 2.10 Å."]}, "run_times": {"this_property": ["Our DFT code, r²SCAN single point, 2 runs (4 atoms): 4 s (64 k-points) and 8 s (256 k-points) on 4 vCPUs (AMD EPYC).", "Our DFT code, r²SCAN single point with band energies, 3 runs (4 atoms): from 4 s (196 k-points, bands at 4 k-points) to 11 s (64 k-points, bands at 68 k-points) on 4 vCPUs (AMD EPYC), summing to 20 s.", "Our DFT code, HSE06 single point (4 atoms, 64 k-points): 15 s on 16 vCPUs (AMD EPYC).", "Our DFT code, r²SCAN DFPT Γ-point phonons, permittivity and Born charges with their ground state (4 atoms, 108 k-points, 500-point k-mesh for the density and further k-points of its own for the field's response): 48 s on 4 vCPUs (AMD EPYC).", "pydefect, finite-size charge corrections, 19 runs: 2 to 4 s each on 4 vCPUs, summing to 45 s.", "Its runs, timed or not, include those on the perfect crystal, and the semilocal search for the defect's structures."]}}